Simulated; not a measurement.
{"formula": "Bi10O12(SeO4)3", "space_group": "C2", "property": "piezoelectric response", "method": {"name": "r²SCAN, from the Berry phases and stresses of strained cells, the Born charges and the vibrations at Γ, at 0 K", "program": "dft", "known_error": "In our tests of r²SCAN on three crystals like wurtzite, d₃₃ was 2 to 20% from the measured one, and a soft crystal's coefficients, or those whose electrons' and atoms' parts largely cancel, can be much further off."}, "notes": ["The coefficients are the independent ones of one domain, in Voigt's notation, with x along a and y in the plane of a and b. e is for a held strain, and d for a free crystal. Both change sign in the inverted crystal.", "The values leave out spin–orbit coupling.", "The remaining notes are on the crystal's structure and ground state.", "With spin–orbit coupling a gap in r²SCAN is usually too narrow, so it needn't be nearer the real one than the gap without."], "caution": "Some of these results are doubtful; see the notes after them.", "structure": {"cell": {"a": 23.791, "b": 5.706, "c": 8.502, "beta": 97}, "sites": [["Bi", "4c", 0.0347, 0, 0.3156], ["Bi", "4c", 0.077, 0.4985, 0.5877], ["Bi", "4c", 0.1463, 0.4959, 0.2398], ["Bi", "4c", 0.1933, 0.9236, 0.5443], ["Bi", "4c", 0.2412, 0.4961, 0.8152], ["Se", "2a", 0, 0.4875, 0], ["Se", "4c", 0.1304, 0.9728, 0.9177], ["O", "2b", 0, 0.2064, 0.5], ["O", "2b", 0, 0.7231, 0.5], ["O", "4c", 0.0201, 0.3278, 0.8553], ["O", "4c", 0.0526, 0.6543, 0.079], ["O", "4c", 0.0798, 0.9031, 0.7759], ["O", "4c", 0.1007, 0.274, 0.3942], ["O", "4c", 0.1077, 0.7578, 0.4154], ["O", "4c", 0.1127, 0.0972, 0.0794], ["O", "4c", 0.1686, 0.7366, 0.9735], ["O", "4c", 0.1739, 0.1518, 0.8371], ["O", "4c", 0.1771, 0.5726, 0.6336], ["O", "4c", 0.2207, 0.7593, 0.3395], ["O", "4c", 0.2235, 0.2758, 0.3129]], "relaxed_in": "r²SCAN", "starting_structure": "a guess, made by putting other elements into another crystal's structure, and relaxing or resizing it with learned potentials"}, "values": {"largest_longitudinal_e_C_per_m2": null, "largest_longitudinal_d_pC_per_N": null, "largest_shear_d_pC_per_N": null, "size_of_hydrostatic_d_pC_per_N": null, "largest_longitudinal_g_mV_m_per_N": null, "largest_thickness_coupling_k2_percent": null, "largest_shear_thickness_coupling_k2_percent": null, "largest_clamped_film_e31f_C_per_m2": null, "largest_harvesting_figure_GPa": null, "e_C_per_m2": null, "d_pC_per_N": null}, "ground_state": {"method": "r²SCAN", "program": "dft", "energy_above_hull_meV_per_atom": 0, "magnetic_order": "none"}, "notes_on_the_results": {"notes": ["The numbers that follow are only as calculated, and are too unsure to count as results. A small error in the forces would change the coefficients e by more than a quarter, mostly through the vibration at 31 cm⁻¹. That vibration's kinetic energy is 65% O, 20% Bi and 15% Se.", "Piezoelectric stress coefficients, with x along a and y in the plane of a and b: e₁₄ = −0.13, e₁₆ = −0.04, e₂₁ = 0.25, e₂₂ = −0.25, e₂₃ = 0.59, e₂₅ = −0.27, e₃₄ = 0.35 and e₃₆ = 0.03 C/m². Strain coefficients, for a free crystal, as calculated but too unsure to count: d₁₄ = −5.3, d₁₆ = −1.6, d₂₁ = 2.3, d₂₂ = −9.2, d₂₃ = 12.6, d₂₅ = −15.6, d₃₄ = 13.8 and d₃₆ = 1.2 pC/N.", "Elastic constants, with the atoms free and no field: C₁₁ = 135, C₁₂ = 49.6, C₁₃ = 51.6, C₂₂ = 111, C₂₃ = 47.3, C₃₃ = 83.8, C₄₄ = 25.4, C₅₅ = 30.0, C₆₆ = 26.6, C₁₅ = 16.0, C₂₅ = −3.8, C₃₅ = 9.8 and C₄₆ = −0.2 GPa.", "The longitudinal e is largest in size along (x, y, z) = (−0.25, 0.53, 0.81), at +0.50 C/m². Of that, −0.01 comes from the electrons with the atoms held, and +0.51 from the atoms' shifts.", "The coupling k² of a plate's longitudinal thickness vibration is too unsure to count as a result, since a strain or a vibration is so soft that a small error in its stiffness would change it by more than a quarter. A shear thickness vibration's k² is too unsure to count as a result, since a small error in the forces would change it by more than a quarter.", "In a film that its substrate holds in the plane, the transverse coefficient e₃₁,f, which is the charge on its faces for a stretch in the plane, is up to 0.86 C/m² in size, with the film's normal along b. With that normal, e₃₁,f is +0.86 C/m² for a stretch along (x, y, z) = (−0.50, 0.00, 0.87), against +0.21 for one across that. Of the +0.86, −0.06 comes from the electrons with the atoms held, and +0.92 from the atoms' shifts, to which the vibration at 67 cm⁻¹ (44% Bi, 36% O and 20% Se, by kinetic energy) gives +0.60. Its square over the permittivity is too unsure to count as a result, since a small error in the forces would change that by more than a quarter.", "The strain coefficients d are too unsure to count one by one, since together they would change by more than a quarter with C₁₁, C₂₂, … C₆₆ each 1 GPa stiffer and the vibrations stiffer by their likely error. Most of that change comes from the vibrations, the lowest of which is at 31 cm⁻¹. So stiffened, the largest longitudinal d would be 7.4 pC/N and the largest shear coefficient would be 15.8 pC/N. A plate's largest voltage coefficient g is less sensitive, and is 49.0 mV m/N in size, with the field along (x, y, z) = (−0.21, 0.48, 0.85). The hydrostatic coefficient is too unsure to count as a result, since a small error in the forces would change it by more than a quarter. The least principal strain coefficient for a field along the polar axis is too unsure to count as a result, since a small error in the forces would change it by more than a quarter.", "Those oversensitive figures came out as follows: the longitudinal k² 1.3%, the shear k² 4.3%, e₃₁,f²/ε 3.2 GPa, the largest longitudinal d 10.0 pC/N, the largest shear coefficient 23.0 pC/N, the hydrostatic coefficient 5.7 pC/N and the least principal strain coefficient −9.2 pC/N.", "The remaining notes are on the crystal's structure and ground state.", "The ground state's band edges weren't searched for again with spin–orbit coupling, so its gap with that may be too wide.", "Without spin–orbit coupling, a wide gap in r²SCAN of an oxide of Bi is typically within about 10% of the measured edge of absorption."]}, "run_times": {"this_property": ["r²SCAN DFPT Γ-point phonons, permittivity and Born charges with their ground state (37 atoms, 25 k-points, further k-points of its own for the field's response): 4.6 min on 16 vCPUs (AMD EPYC).", "r²SCAN DFPT Γ-point phonons with their ground state (37 atoms, 80 k-points): 14 min on 16 vCPUs (AMD EPYC).", "r²SCAN single point with Berry-phase polarisation, 9 runs (37 atoms, 75 k-points): 33 to 75 s each on 16 vCPUs (AMD EPYC), summing to 6.8 min.", "Together these used 6.9 vCPU-hours."]}}